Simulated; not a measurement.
{"material": "amorphous SiO₂/largely crystalline HfO₂ with an oxide layer of 75% Nb and 25% Zr", "family": "dipole layers between amorphous silica and largely crystalline hafnia", "design": {"dopant": "Nb", "codopant": "Zr", "share": 25}, "added_cations_1e14_per_cm2": {"Nb": 5.44, "Zr": 1.81}, "method": "Learned potentials made this structure. NEP89 quenched the two films, and PET-MAD relaxed them, and then, with every mass set to 25 u, melted the middle of the stack at 5000 K, held it at 3200 K for 4.5 ps, cooled it to 1400 K in 9 ps and then to 100 K, and relaxed it. r²SCAN at 500 eV (PAW, Γ point, dipole correction) then relaxed it for up to 12 steps, towards 0.12 eV/Å. Atoms tagged 0 stayed where the potentials put them, and those tagged 2 moved as one body. The undoped stacks' and crystalline oxides' values were calculated beforehand in the DFT code, with the same PAW files. A threshold shift is the vacuum step of a blank, which is the same stack with a layer of HfO₂, less this stack's.", "check_against_measurements": "This method missed its check: for six elements, differences between mean shifts were 0.32 V off, where 0.25 was allowed and predicting no change gives 0.44. That supports a large change's direction, and not its size. The other quantities are unchecked. No measured shift was compared for Nb. No measured shift was compared for Zr.", "limits": "There is no silicon channel, gate metal or fixed charge, and the layer was put at the interface by hand. The potentials have no explicit long-range electrostatics. PET-MAD's energies favour large dipoles more than r²SCAN's do, so it probably exaggerates differences between layers. The slab's free faces can set its gap. The melt's height is fixed by an assumed volume for each oxide, which the added thickness mostly repeats.", "note": "This is one small glass. Its step scatters from glass to glass by 0.6 to 1.2 V, depending on the layer, so only the mean of many is a prediction. A state's shares are as the DFT code divides it among the atoms, and another division would give other shares.", "zero_of_the_shifts": "The blank only adds HfO₂ to HfO₂, which should shift nothing, yet its vacuum step lies 0.26 ± 0.05 V from that of the stack with no layer, for an unknown cause. So the zero of these shifts is unsure by about that much, and those from the blank were mostly more negative than the measured ones. This layer's mean shift is negative from the blank and positive from the stack with no layer, so the calculation doesn't show which way it moves a threshold.", "threshold_shift_of_all_cells_V": {"mean": -0.156, "standard_error": 0.06, "cells": 126, "mean_from_the_stack_with_no_layer": 0.112}, "r2SCAN": {"vacuum_step_hafnia_less_silica_eV": -0.893, "slab_gap_eV": 2.715, "highest_filled_state_shares": {"O": 0.95, "Si": 0.0, "Hf": 0.05, "Zr": 0.0, "Nb": 0.0}, "lowest_empty_state_shares": {"O": 0.29, "Si": 0.0, "Hf": 0.0, "Zr": 0.02, "Nb": 0.68}, "threshold_shift_V": -0.936, "largest_force_left_eV_per_angstrom": 0.092, "dopants": {"Nb": {"effective_coordination_number": 4.69, "oxygen_bond_angstrom": 1.916, "share_of_its_oxygens_on_Si": 0.2, "share_of_its_oxygens_on_Hf": 0.25}, "Zr": {"effective_coordination_number": 4.92, "oxygen_bond_angstrom": 2.07, "share_of_its_oxygens_on_Si": 0.6, "share_of_its_oxygens_on_Hf": 0.1}}, "Si_O_Si_bridges": 43, "oxygens_on_one_Si": 10, "O_O_bonds": 0}, "structure_from_the_learned_potentials": {"cell_angstrom": [10.5, 10.5, 30.0], "elements": "O O Si O O Si O O O O Si Si O Si O O Si Si Si O Si O O O Si Si O O O O Si Si O O O O Si O O O O O Si O Si Si O Si O O O O Si O O O O O O O O Si O Si Si Si O O Si O O O O O Hf O O O O O O Hf Hf Hf Hf O Hf Hf O O O O O O O Hf O Hf O O O O O O Hf O Hf Hf O O Hf O Hf O O O O O Hf Hf Hf O O Hf O O O Hf O O O Hf Hf O O Hf O O O O Hf Hf O O Zr O O O Nb O O O O O Zr O O O Nb O O Nb O Nb O Nb O O Nb O O", "tags": "100111001101111001110010100101000110100000010100001100010110011111110101211221212111122111112222212112211222112221221111111122221112212212112222111111111111111111111111111", "positions_angstrom": [[1.782, 5.079, 12.141], [4.109, 6.675, 7.601], [1.584, 4.051, 8.124], [8.88, 1.236, 11.346], [4.946, 6.865, 11.027], [1.568, 3.823, 11.18], [2.352, 7.379, 5.847], [8.678, 5.124, 7.741], [4.633, 1.549, 10.379], [8.724, 3.425, 9.829], [1.629, 8.667, 6.568], [0.798, 5.703, 13.254], [1.441, 7.182, 13.425], [1.344, 9.23, 9.68], [7.271, 9.947, 15.232], [1.655, 8.47, 8.194], [7.398, 9.168, 8.657], [9.392, 7.736, 16.366], [9.039, 10.135, 11.022], [6.72, 2.059, 14.658], [3.836, 0.393, 6.426], [2.869, 3.189, 7.656], [0.905, 4.778, 14.584], [0.127, 3.354, 7.96], [8.223, 5.378, 12.492], [7.943, 5.652, 6.377], [7.91, 9.407, 5.557], [10.347, 9.778, 10.08], [6.96, 10.434, 7.737], [1.721, 8.191, 10.89], [5.672, 6.67, 8.02], [6.789, 10.482, 6.116], [5.194, 10.15, 5.876], [4.578, 9.466, 10.318], [2.298, 0.048, 9.818], [5.534, 3.272, 6.782], [1.992, 8.401, 12.485], [0.074, 8.82, 6.08], [6.182, 8.06, 8.716], [6.534, 6.389, 6.689], [7.602, 4.289, 5.505], [2.514, 9.981, 6.174], [3.943, 3.288, 6.426], [8.896, 9.345, 12.428], [9.007, 8.393, 6.283], [4.891, 8.425, 11.554], [3.984, 0.674, 8.031], [2.973, 6.073, 6.595], [8.116, 2.613, 7.408], [3.692, 1.853, 5.672], [0.182, 3.087, 11.53], [1.7, 4.373, 9.689], [9.042, 3.619, 8.255], [3.614, 4.779, 5.772], [7.008, 1.477, 5.472], [7.328, 5.739, 11.18], [8.846, 6.849, 5.73], [2.741, 2.784, 11.467], [10.094, 6.405, 16.927], [8.65, 8.45, 7.881], [5.913, 5.393, 8.989], [3.902, 0.297, 9.625], [8.252, 3.711, 12.418], [9.109, 2.832, 11.291], [4.345, 2.745, 11.43], [5.808, 5.533, 10.615], [5.15, 9.472, 16.959], [5.087, 4.154, 11.096], [7.038, 2.917, 6.242], [7.771, 9.692, 10.108], [1.665, 5.462, 7.346], [4.738, 0.43, 14.913], [0.437, 5.962, 24.522], [7.706, 4.682, 16.039], [2.717, 4.198, 20.449], [8.077, 7.703, 22.513], [5.357, 0.708, 22.708], [9.033, 7.794, 18.919], [8.121, 2.451, 24.468], [3.865, 7.703, 18.916], [0.432, 2.462, 24.527], [5.142, 9.367, 19.164], [2.499, 7.685, 20.346], [10.268, 6.15, 18.944], [5.257, 5.958, 19.17], [0.43, 9.464, 24.528], [6.829, 4.202, 24.095], [7.746, 7.716, 20.44], [9.206, 9.459, 20.862], [3.926, 9.44, 20.841], [6.212, 8.784, 12.399], [6.676, 2.347, 20.408], [8.077, 4.2, 22.51], [8.121, 9.448, 24.474], [5.356, 4.207, 22.705], [1.579, 7.713, 24.099], [0.107, 0.71, 22.711], [2.568, 0.699, 20.335], [2.827, 7.719, 22.512], [9.722, 2.849, 14.616], [3.909, 4.166, 18.845], [8.077, 0.699, 22.515], [5.356, 7.71, 22.707], [9.212, 2.427, 20.838], [5.18, 2.527, 19.01], [0.104, 7.712, 22.712], [4.241, 2.458, 22.994], [6.828, 7.703, 24.098], [6.346, 7.695, 18.948], [1.438, 5.687, 20.104], [1.577, 0.712, 24.102], [8.126, 5.947, 24.468], [9.492, 2.457, 22.997], [3.991, 2.465, 20.835], [5.68, 2.456, 24.522], [2.873, 9.464, 24.473], [6.628, 9.542, 20.6], [1.444, 2.615, 20.298], [7.871, 4.196, 20.343], [10.459, 9.469, 19.143], [10.392, 2.316, 19.047], [2.578, 8.934, 15.618], [4.028, 0.717, 18.954], [7.83, 0.674, 20.403], [2.828, 4.21, 22.509], [2.878, 5.962, 24.463], [2.875, 2.465, 24.471], [9.494, 5.956, 22.996], [7.522, 6.268, 13.682], [2.927, 2.962, 15.194], [3.944, 5.951, 20.854], [9.49, 9.459, 23.0], [6.826, 0.702, 24.1], [5.337, 6.056, 17.059], [5.684, 5.956, 24.519], [4.245, 5.959, 22.991], [9.2, 6.004, 20.804], [0.106, 4.207, 22.711], [1.438, 9.48, 20.638], [1.167, 0.644, 18.777], [1.582, 4.21, 24.097], [4.24, 9.46, 22.998], [5.679, 9.455, 24.526], [2.827, 0.716, 22.516], [7.667, 8.512, 13.775], [9.394, 4.195, 18.937], [3.638, 8.551, 12.665], [1.077, 7.77, 18.891], [4.375, 9.165, 15.288], [10.13, 9.126, 16.951], [5.504, 7.701, 14.769], [9.655, 8.217, 14.775], [6.69, 5.912, 20.666], [8.103, 1.745, 16.814], [0.746, 9.646, 15.096], [0.65, 3.17, 17.223], [5.328, 4.526, 14.786], [9.795, 5.809, 12.583], [8.11, 2.978, 15.458], [5.273, 2.238, 16.77], [1.305, 9.686, 13.17], [6.441, 0.626, 16.461], [0.914, 1.083, 15.341], [4.745, 2.797, 14.8], [6.445, 4.229, 18.835], [1.01, 2.997, 15.462], [7.763, 7.423, 16.196], [6.529, 0.487, 18.407], [6.407, 6.114, 15.652], [9.179, 0.687, 18.93], [4.736, 2.395, 12.964]]}, "structure_after_r2SCAN": {"cell_angstrom": [10.5, 10.5, 30.0], "elements": "O O Si O O Si O O O O Si Si O Si O O Si Si Si O Si O O O Si Si O O O O Si Si O O O O Si O O O O O Si O Si Si O Si O O O O Si O O O O O O O O Si O Si Si Si O O Si O O O O O Hf O O O O O O Hf Hf Hf Hf O Hf Hf O O O O O O O Hf O Hf O O O O O O Hf O Hf Hf O O Hf O Hf O O O O O Hf Hf Hf O O Hf O O O Hf O O O Hf Hf O O Hf O O O O Hf Hf O O Zr O O O Nb O O O O O Zr O O O Nb O O Nb O Nb O Nb O O Nb O O", "tags": "100111001101111001110010100101000110100000010100001100010110011111110101211221212111122111112222212112211222112221221111111122221112212212112222111111111111111111111111111", "positions_angstrom": [[1.924, 4.943, 12.149], [4.109, 6.675, 7.601], [1.584, 4.051, 8.124], [8.952, 1.178, 11.326], [5.041, 6.807, 11.063], [1.664, 3.747, 11.13], [2.352, 7.379, 5.847], [8.678, 5.124, 7.741], [4.777, 1.486, 10.278], [8.767, 3.388, 9.831], [1.629, 8.667, 6.568], [0.886, 5.609, 13.187], [1.553, 7.079, 13.354], [1.402, 9.203, 9.677], [7.419, 9.832, 15.089], [1.655, 8.47, 8.194], [7.398, 9.168, 8.657], [9.469, 7.55, 16.185], [9.104, 10.085, 10.983], [6.812, 1.892, 14.483], [3.836, 0.393, 6.426], [2.869, 3.189, 7.656], [0.898, 4.67, 14.503], [0.127, 3.354, 7.96], [8.354, 5.306, 12.38], [7.943, 5.652, 6.377], [7.91, 9.407, 5.557], [10.404, 9.741, 10.04], [6.96, 10.434, 7.737], [1.806, 8.121, 10.842], [5.672, 6.67, 8.02], [6.789, 10.482, 6.116], [5.194, 10.15, 5.876], [4.611, 9.404, 10.303], [2.361, 0.013, 9.844], [5.534, 3.272, 6.782], [2.067, 8.32, 12.434], [0.074, 8.82, 6.08], [6.182, 8.06, 8.716], [6.534, 6.389, 6.689], [7.602, 4.289, 5.505], [2.514, 9.981, 6.174], [3.943, 3.288, 6.426], [9.011, 9.255, 12.355], [9.007, 8.393, 6.283], [4.974, 8.381, 11.533], [3.984, 0.674, 8.031], [2.973, 6.073, 6.595], [8.116, 2.613, 7.408], [3.692, 1.853, 5.672], [0.286, 2.992, 11.472], [1.709, 4.4, 9.678], [9.042, 3.619, 8.255], [3.614, 4.779, 5.772], [7.008, 1.477, 5.472], [7.444, 5.649, 11.077], [8.846, 6.849, 5.73], [2.854, 2.704, 11.298], [10.185, 6.21, 16.686], [8.65, 8.45, 7.881], [5.913, 5.393, 8.989], [3.96, 0.248, 9.608], [8.373, 3.64, 12.417], [9.206, 2.762, 11.262], [4.46, 2.669, 11.325], [5.89, 5.485, 10.608], [5.261, 9.318, 16.7], [5.197, 4.094, 11.08], [7.038, 2.917, 6.242], [7.809, 9.679, 10.095], [1.665, 5.462, 7.346], [4.844, 0.294, 14.696], [0.418, 5.74, 24.252], [7.874, 4.552, 15.759], [2.723, 3.975, 20.181], [8.058, 7.481, 22.243], [5.337, 0.486, 22.438], [9.053, 7.571, 18.633], [8.102, 2.229, 24.197], [3.884, 7.492, 18.637], [0.412, 2.24, 24.257], [5.163, 9.151, 18.89], [2.53, 7.469, 20.081], [10.295, 5.916, 18.697], [5.271, 5.737, 18.92], [0.41, 9.243, 24.258], [6.81, 3.98, 23.824], [7.759, 7.5, 20.162], [9.197, 9.229, 20.602], [3.933, 9.216, 20.557], [6.288, 8.774, 12.355], [6.685, 2.144, 20.19], [8.058, 3.978, 22.239], [8.102, 9.226, 24.203], [5.337, 3.986, 22.434], [1.56, 7.491, 23.829], [0.087, 0.488, 22.441], [2.584, 0.484, 20.062], [2.808, 7.497, 22.242], [9.877, 2.564, 14.43], [3.929, 3.949, 18.585], [8.058, 0.478, 22.245], [5.337, 7.489, 22.436], [9.22, 2.209, 20.567], [5.201, 2.31, 18.786], [0.085, 7.49, 22.442], [4.222, 2.236, 22.724], [6.808, 7.481, 23.827], [6.363, 7.476, 18.681], [1.444, 5.446, 19.838], [1.558, 0.49, 23.832], [8.107, 5.725, 24.198], [9.473, 2.235, 22.726], [3.993, 2.241, 20.565], [5.661, 2.234, 24.252], [2.853, 9.242, 24.202], [6.634, 9.332, 20.319], [1.452, 2.393, 20.034], [7.876, 3.979, 20.079], [10.485, 9.254, 18.932], [10.396, 2.098, 18.801], [2.695, 8.776, 15.459], [4.045, 0.499, 18.677], [7.832, 0.463, 20.137], [2.808, 3.989, 22.238], [2.858, 5.741, 24.193], [2.856, 2.244, 24.2], [9.475, 5.735, 22.725], [7.639, 6.188, 13.543], [3.018, 2.894, 14.977], [3.94, 5.737, 20.583], [9.471, 9.238, 22.729], [6.807, 0.481, 23.829], [5.399, 5.833, 16.82], [5.664, 5.734, 24.248], [4.225, 5.737, 22.72], [9.202, 5.796, 20.53], [0.087, 3.985, 22.44], [1.455, 9.271, 20.398], [1.187, 0.424, 18.52], [1.563, 3.988, 23.827], [4.221, 9.238, 22.727], [5.66, 9.234, 24.255], [2.808, 0.495, 22.245], [7.79, 8.394, 13.68], [9.399, 3.974, 18.678], [3.718, 8.493, 12.658], [1.093, 7.548, 18.668], [4.461, 9.021, 15.023], [10.207, 8.944, 16.77], [5.618, 7.533, 14.597], [9.753, 8.054, 14.608], [6.694, 5.694, 20.402], [8.174, 1.662, 16.622], [0.854, 9.521, 15.025], [0.764, 3.061, 17.068], [5.458, 4.378, 14.54], [9.923, 5.74, 12.425], [8.236, 2.83, 15.197], [5.305, 2.076, 16.553], [1.363, 9.604, 13.083], [6.524, 0.498, 16.256], [1.093, 0.935, 15.292], [4.836, 2.664, 14.636], [6.466, 4.005, 18.577], [1.12, 2.862, 15.317], [7.839, 7.282, 16.015], [6.564, 0.364, 18.198], [6.504, 5.945, 15.448], [9.201, 0.461, 18.678], [4.835, 2.212, 12.819]]}, "run_times": ["melt and quench of 2 cells with the learned potential PET-MAD, 64 runs (171 atoms): 4,089 to 6,558 s each on 4 vCPUs (AMD EPYC).", "r²SCAN relaxation, 128 runs (171 atoms): 105 to 1,025 s each on 16 vCPUs (AMD EPYC, Intel Xeon).", "HSE06 single point, 4 runs (171 atoms): 503 to 756 s each on 16 vCPUs (AMD EPYC)."]}